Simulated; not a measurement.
{"formula": "Cs2CeI4Cl2", "space_group": "C2/m", "property": "refractive index and optical absorption", "method": {"name": "r²SCAN+rVV10 by independent particles, moved to HSE06's gap, without excitons, local fields, phonons or spin–orbit coupling", "program": "dft", "known_error": "In our tests on 54 crystals with direct gaps over 1.2 eV, it missed the refractive index measured below the gap by 3% on average, while Abbe numbers were about a quarter too high, and absorption near the edge was often only half the measured."}, "notes": ["The onsets share the error of HSE06's gap. In our three tests on gaps that end in an empty f level, HSE06 without spin–orbit coupling lay 0 to 1.1 eV above the measured optical gap.", "The remaining notes are on the crystal's structure and ground state.", "With spin–orbit coupling a gap in r²SCAN+rVV10 is usually too narrow, so it needn't be nearer the real one than the gap without."], "caution": "Some of these results are doubtful; see the notes after them.", "values": {"refractive_index_at_long_wavelengths": 2.01, "electronic_permittivity": 4.03, "refractive_index_at_589_nm": 2.36, "refractive_index_at_589_nm_by_polarisation": {"at 46° from a": 2.03, "at 38° from c": 2.43, "along b": 2.59}, "birefringence_at_long_wavelengths": 0.18, "birefringence_at_589_nm": 0.554, "abbe_number": null, "onset_of_direct_absorption_at_1_per_μm_eV": 2.15, "onset_above_band_gap_eV": 0.29, "onset_of_direct_absorption_at_10_per_μm_eV": 2.39, "direct_absorption_at_589_nm_per_μm": 0.037, "efficiency_of_an_ideal_solar_cell_0.5_μm_thick_by_direct_absorption_percent": 16.7}, "structure": {"cell": {"a": 13.465, "b": 8.322, "c": 6.696, "beta": 98.13}, "sites": [["Cs", "4i", 0.3408, 0, 0.7054], ["Ce", "2a", 0, 0, 0], ["I", "8j", 0.1031, 0.2571, 0.7839], ["Cl", "4i", 0.1507, 0, 0.288]], "relaxed_in": "r²SCAN+rVV10", "starting_structure": "a calculated one, made by putting other elements into a structure from the Materials Project or the Crystallography Open Database and relaxing it with the learned potential PET-OMat"}, "ground_state": {"method": "r²SCAN+rVV10", "program": "dft", "energy_above_hull_meV_per_atom": 37, "magnetic_order": "none"}, "notes_on_the_results": {"notes": ["Every transition is moved up by 1.01 eV, which makes the least direct gap 1.98 eV, as in HSE06. The band gap in HSE06 is 1.86 eV, and without phonons nothing is absorbed between the two.", "The transition across r²SCAN+rVV10's least direct gap, at Γ, is forbidden or nearly so: its Kane energy 2|p|²/m is under 0.01 eV. The first transition at that point whose mean Kane energy is 1 eV or more lies 2.95 eV higher.", "Some polarisation reaches 1 per μm at 2.14 eV, and at 2.36 eV all of them do, a spread of 0.22 eV. The first polarisation lies along b and the last at 47° from a, 90° apart.", "Up to 9 eV, the mean ε₂, smoothed by 0.1 eV, has 5 peaks, of which the lowest in energy and the most prominent are 2.5 at 2.7 eV, 2.1 at 4.0 eV, 2.6 at 5.8 eV and 5.2 at 8.3 eV.", "Light of 589 nm lies above the direct gap, so the index there is the real part of a complex one, which we haven't tested and which can change fast with the wavelength. The mean index rises by 0.0105 from 656 to 486 nm, for an Abbe number of 130.6, which doesn't count, since the crystal absorbs at or near those wavelengths.", "Sunlight (AM1.5G) offers 17.9 mA/cm² above the band gap of 1.86 eV, of which a film 500 nm thick on a mirror, with no reflection at its front, absorbs 11.7 by direct transitions. With only the radiative loss of a perfect absorber with that gap, a film's efficiency would be 16.7%. That is as uncertain as the absorption near the edge.", "The shift exceeds the gap that it corrects, so the strength of the absorption near the edge is uncertain. If p, d or f levels of I form a band edge, spin–orbit coupling mixes them, which can brighten a weak or forbidden transition, though not one that parity forbids, and can shrink the spread between polarisations. r²SCAN+rVV10 misplaces the f levels of Ce, so the transitions from or to them are unreliable.", "Spin–orbit coupling, which is left out, narrows the least direct gap by 0.22 eV, and may move the onsets by as much. The absorption at 589 nm could then be much stronger.", "The remaining notes are on the crystal's structure and ground state.", "At its size, the gap in r²SCAN+rVV10 is typically 20 to 40% too narrow, by our tests, and can be under half the real one."]}, "run_times": {"this_property": ["HSE06 single point with band energies (9 atoms, 50 k-points, bands at 5 k-points): 3.9 min on 16 vCPUs (Intel Xeon).", "r²SCAN+rVV10 single point with independent-particle optics (9 atoms, 105 k-points, 130 bands, k·p interpolation between the k-points): 3.0 min on 4 vCPUs (Intel Xeon).", "r²SCAN+rVV10 single point with independent-particle optics (9 atoms, 105 k-points, 1 k-point for the optics, 29 empty bands): 2.7 min on 4 vCPUs (Intel Xeon).", "Together these used 84 vCPU-minutes."]}}